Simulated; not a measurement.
{"material": "ScGe", "structure_type": "space group Cmcm", "space_group": "Cmcm (63)", "method": "Plane-wave PAW DFT, on a perfect, fully ordered crystal. r²SCAN, PBEsol and RPBE each relaxed it at 0 K within its space group, and searched its primitive cell for a lower electronic or magnetic state. Each keeps its own lattice. The main method is r²SCAN, whose lattice and moments any further method takes, with no such search. Spin–orbit coupling is left out unless it's named. Each film or square line is a flawless single crystal at 295 K, with the bulk's bands, and with walls that are assumed to scatter every electron diffusely. Grain boundaries, liners, surface states and confinement are left out, so the narrowest widths only show that model's limit. It's solved in the relaxation-time approximation, in which each state takes the transport time of the nearest patch of the Fermi surface in the bulk's full Boltzmann solution for scattering by phonons. A mean is over 192 evenly spread orientations, as for long grains in series.", "lab_check": "This model passed its lab check on elemental metals' films. With diffuse faces the main method differed from 16 measured rises in resistivity of thin single-crystal films, of 6 elemental metals and nearly all from one laboratory, by 39% on average (12 too low), where our limit for passing is 50%, and gave about half of the one magnet's. It differed from 12 less certain values by a factor of 1.5 on average. An earlier study of this model missed a stricter limit on more films. Lines are unchecked. No compound has a firm check.", "conventional_cell_by_method": {"r²SCAN": {"a_A": 4.0125, "b_A": 10.0843, "c_A": 3.7679}, "PBEsol": {"a_A": 3.977, "b_A": 10.0007, "c_A": 3.7367}, "RPBE": {"a_A": 4.0662, "b_A": 10.2264, "c_A": 3.8202}}, "primitive_cell_in_r²SCAN": {"vectors_A": [[2.0062, -5.0421, 0.0], [2.0062, 5.0421, 0.0], [0.0, 0.0, 3.7679]], "fractional_sites": [["Sc", 0.8636, 0.1364, 0.25], ["Sc", 0.1364, 0.8636, 0.75], ["Ge", 0.5897, 0.4103, 0.25], ["Ge", 0.4103, 0.5897, 0.75]]}, "largest_difference_from_a_fuller_solution_on_the_Cartesian_axes_at_5_to_20_nm_percent": {"r²SCAN": 3.7, "PBEsol": 2.8, "RPBE": 3.2}, "widths_nm": [2, 3, 4, 5, 7, 10, 15, 20, 30, 50], "mean_resistivity_uohm_cm": {"r²SCAN": {"bulk": 36.1, "film": [114.0, 90.0, 77.2, 69.2, 59.8, 52.5, 46.7, 43.8, 41.0, 38.9], "line": [209.0, 151.0, 122.0, 104.0, 84.1, 68.9, 57.2, 51.5, 45.9, 41.7]}, "PBEsol": {"bulk": 32.3, "film": [106.0, 83.0, 71.0, 63.6, 54.7, 47.8, 42.4, 39.6, 37.0, 34.9], "line": [196.0, 141.0, 114.0, 97.1, 78.0, 63.6, 52.5, 47.0, 41.7, 37.6]}, "RPBE": {"bulk": 38.5, "film": [117.0, 92.3, 79.4, 71.5, 62.0, 54.7, 49.0, 46.1, 43.4, 41.3], "line": [210.0, 153.0, 124.0, 106.0, 86.1, 71.0, 59.4, 53.7, 48.2, 44.1]}}, "least_and_most_of_the_orientations_tried_in_r²SCAN_uohm_cm": {"film": {"5 nm": [14.4, 162.0], "10 nm": [12.7, 111.0], "20 nm": [11.8, 85.0]}, "line": {"5 nm": [20.4, 202.0], "10 nm": [15.7, 131.0], "20 nm": [13.2, 95.0]}}, "by_top_face_in_r²SCAN_uohm_cm": {"(001), with the current along [100]": {"film": {"5 nm": 162.0, "10 nm": 111.0, "20 nm": 85.0}, "line": {"5 nm": 200.0, "10 nm": 129.0, "20 nm": 94.4}}, "(001), with the current at right angles to [100]": {"film": {"5 nm": 94.9, "10 nm": 62.1, "20 nm": 46.1}, "line": {"5 nm": 111.0, "10 nm": 69.7, "20 nm": 49.8}}, "(100), with the current along [001]": {"film": {"5 nm": 14.4, "10 nm": 12.7, "20 nm": 11.8}, "line": {"5 nm": 20.4, "10 nm": 15.7, "20 nm": 13.2}}, "(100), with the current at right angles to [001]": {"film": {"5 nm": 49.2, "10 nm": 41.4, "20 nm": 37.3}, "line": {"5 nm": 111.0, "10 nm": 69.7, "20 nm": 49.8}}, "(010), with the current along [001]": {"film": {"5 nm": 16.8, "10 nm": 13.9, "20 nm": 12.4}, "line": {"5 nm": 20.4, "10 nm": 15.7, "20 nm": 13.2}}, "(010), with the current at right angles to [001]": {"film": {"5 nm": 102.0, "10 nm": 84.2, "20 nm": 74.1}, "line": {"5 nm": 200.0, "10 nm": 129.0, "20 nm": 94.3}}, "(110), with the current along [001]": {"film": {"5 nm": 15.1, "10 nm": 13.0, "20 nm": 11.9}, "line": {"5 nm": 20.5, "10 nm": 15.7, "20 nm": 13.3}}, "(110), with the current at right angles to [001]": {"film": {"5 nm": 59.6, "10 nm": 48.6, "20 nm": 42.9}, "line": {"5 nm": 125.0, "10 nm": 78.7, "20 nm": 56.3}}, "(101), with the current along [10-1]": {"film": {"5 nm": 71.3, "10 nm": 55.9, "20 nm": 47.3}, "line": {"5 nm": 97.4, "10 nm": 68.4, "20 nm": 53.3}}, "(101), with the current at right angles to [10-1]": {"film": {"5 nm": 74.6, "10 nm": 52.9, "20 nm": 42.3}, "line": {"5 nm": 113.0, "10 nm": 70.8, "20 nm": 50.5}}, "(011), with the current along [100]": {"film": {"5 nm": 156.0, "10 nm": 107.0, "20 nm": 83.6}, "line": {"5 nm": 202.0, "10 nm": 131.0, "20 nm": 95.0}}, "(011), with the current at right angles to [100]": {"film": {"5 nm": 74.8, "10 nm": 51.7, "20 nm": 40.3}, "line": {"5 nm": 89.4, "10 nm": 58.7, "20 nm": 43.7}}, "(111), with the current along [1-10]": {"film": {"5 nm": 79.5, "10 nm": 58.0, "20 nm": 47.0}, "line": {"5 nm": 126.0, "10 nm": 79.4, "20 nm": 56.8}}, "(111), with the current at right angles to [1-10]": {"film": {"5 nm": 62.6, "10 nm": 49.4, "20 nm": 42.1}, "line": {"5 nm": 88.9, "10 nm": 61.8, "20 nm": 48.0}}}, "mean_resistivity_of_a_10_nm_line": {"range_across_methods_as_percent_of_their_mean": 11.0, "over_copper's_in_the_same_functional": {"r²SCAN": 8.49, "PBEsol": 7.92, "RPBE": 8.18}}, "mean_resistivity_of_a_5_nm_line": {"range_across_methods_as_percent_of_their_mean": 8.8, "over_copper's_in_the_same_functional": {"r²SCAN": 7.18, "PBEsol": 6.77, "RPBE": 6.88}}, "run_times": ["r²SCAN relaxation of the crystal, with a search for lower electronic states, in the DFT code (4 atoms): 75 s on 32 vCPUs (AMD EPYC).", "PBEsol relaxation of the crystal, with a search for lower electronic states, in the DFT code (4 atoms): 82 s on 32 vCPUs (Intel Xeon).", "RPBE relaxation of the crystal, with a search for lower electronic states, in the DFT code (4 atoms): 124 s on 32 vCPUs (Intel Xeon).", "r²SCAN phonons and phonon-limited resistivity, in the DFT code (4 atoms): 112 s on one H100.", "PBEsol phonons and phonon-limited resistivity, in the DFT code (4 atoms): 65 s on one H100.", "RPBE phonons and phonon-limited resistivity, in the DFT code (4 atoms): 55 s on one H100."]}